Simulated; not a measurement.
{"formula": "C21H15NO8", "space_group": "P1", "property": "Bader charges", "method": {"name": "r²SCAN+rVV10, with Bader's analysis of the density", "program": "our DFT code", "known_error": "In our tests on over 100 crystals, our DFT code's and VASP's mean charges of an element differed by 0.01 e in the median, and by about 0.3 e at most, in perchlorates, where our DFT code's match a calculation with all the electrons."}, "notes": ["Sites are numbered by element in the order of the structure's list, and are given only where an element's atoms differ by 0.05 e or more.", "A Bader charge is not an oxidation state: in a salt it's usually smaller, and in an alloy it also counts how the atoms share the space.", "Our own script averages the atoms' charges, and gives any maximum of the density on a bond between two like atoms of a non-metal or metalloid to those atoms.", "The remaining notes are on the crystal's structure and ground state.", "In a crystal of molecules, the gap in r²SCAN+rVV10 was typically 35 to 45% narrower than by G₀W₀ in our tests."], "structure": {"cell": {"a": 6.656, "b": 6.994, "c": 9.662, "alpha": 87.09, "beta": 71.1, "gamma": 87.93}, "sites": [["C", "1a", 0, 0, 0], ["C", "1a", 0.0073, 0.0813, 0.3799], ["C", "1a", 0.064, 0.9926, 0.1338], ["C", "1a", 0.0991, 0.4896, 0.718], ["C", "1a", 0.1011, 0.4843, 0.5724], ["C", "1a", 0.1753, 0.9631, 0.3914], ["C", "1a", 0.2042, 0.9544, 0.5407], ["C", "1a", 0.2334, 0.8768, 0.1428], ["C", "1a", 0.27, 0.3979, 0.7646], ["C", "1a", 0.2811, 0.4171, 0.9062], ["C", "1a", 0.2948, 0.8603, 0.268], ["C", "1a", 0.425, 0.2802, 0.6714], ["C", "1a", 0.4334, 0.3181, 0.9501], ["C", "1a", 0.4861, 0.7304, 0.2528], ["C", "1a", 0.572, 0.1819, 0.7212], ["C", "1a", 0.7584, 0.6571, 0.7782], ["C", "1a", 0.7728, 0.2372, 0.2518], ["C", "1a", 0.7604, 0.6477, 0.6346], ["C", "1a", 0.9254, 0.5784, 0.8197], ["C", "1a", 0.9504, 0.0994, 0.254], ["C", "1a", 0.9331, 0.5621, 0.5315], ["H", "1a", 0.104, 0.9715, 0.7886], ["H", "1a", 0.1699, 0.5064, 0.9845], ["H", "1a", 0.2343, 0.4195, 0.4899], ["H", "1a", 0.3222, 0.7951, 0.0498], ["H", "1a", 0.4318, 0.2587, 0.5602], ["H", "1a", 0.449, 0.3285, 0.0575], ["H", "1a", 0.4953, 0.8196, 0.4429], ["H", "1a", 0.6259, 0.7243, 0.8595], ["H", "1a", 0.6897, 0.0831, 0.6568], ["H", "1a", 0.6862, 0.1294, 0.8949], ["H", "1a", 0.6281, 0.7069, 0.6038], ["H", "1a", 0.7169, 0.4815, 0.1665], ["H", "1a", 0.9166, 0.584, 0.933], ["H", "1a", 0.9218, 0.1638, 0.4733], ["H", "1a", 0.9353, 0.5572, 0.4189], ["O", "1a", 0.0554, 0.016, 0.6463], ["O", "1a", 0.1495, 0.9497, 0.8814], ["O", "1a", 0.3762, 0.8881, 0.5561], ["O", "1a", 0.5433, 0.6221, 0.148], ["O", "1a", 0.5892, 0.735, 0.3438], ["O", "1a", 0.5897, 0.2124, 0.328], ["O", "1a", 0.8181, 0.0494, 0.0065], ["O", "1a", 0.8412, 0.3897, 0.1658], ["N", "1a", 0.5733, 0.202, 0.858]], "relaxed_in": "r²SCAN+rVV10", "starting_structure": "a measured one from the Crystallography Open Database"}, "values": {"mean_charges_e": {"C": 0.37, "H": 0.24, "O": -1.25, "N": -1.38}, "charges_of_unlike_sites_e": {"C1": 1.7, "C2": 0.0, "C3": 0.0, "C4": 0.0, "C5": -0.04, "C6": -0.01, "C7": 1.73, "C8": -0.01, "C9": 0.01, "C10": 0.02, "C11": -0.01, "C12": 0.04, "C13": 0.49, "C14": 1.72, "C15": 0.5, "C16": -0.02, "C17": 1.74, "C18": -0.04, "C19": -0.03, "C20": -0.01, "C21": -0.04, "H1": 0.66, "H2": 0.1, "H3": 0.07, "H4": 0.11, "H5": 0.14, "H6": 0.15, "H7": 0.66, "H8": 0.06, "H9": 0.14, "H10": 0.55, "H11": 0.09, "H12": 0.65, "H13": 0.06, "H14": 0.09, "H15": 0.07}, "mean_basin_volumes_Å3": {"C": 9.4, "H": 4.7, "O": 16.9, "N": 13.9}}, "ground_state": {"method": "r²SCAN+rVV10", "program": "our DFT code", "energy_above_hull_meV_per_atom": 198, "magnetic_order": "none"}, "notes_on_the_results": {"notes": ["The remaining notes are on the crystal's structure and ground state.", "Its volume ends 7% smaller than in the measured structure from which it began. The calculation leaves out thermal and zero-point expansion."]}, "run_times": {"this_property": ["Our DFT code, r²SCAN+rVV10 single point with Bader charges (45 atoms, 112 k-points): 44 s on 16 vCPUs (AMD EPYC)."]}}